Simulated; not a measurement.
{"formula": "Ta5Ge3", "space_group": "I4/mcm", "property": "lattice thermal conductivity", "of": {"temperature_K": 600}, "method": {"name": "the phonons' Boltzmann equation with three-phonon, four-phonon and isotope scattering but none by electrons, and wave-like tunnelling between branches, on forces from r²SCAN", "program": "The DFT code, phono3py 4.13 and FourPhonon 1.3, with our own scripts for the force constants", "known_error": "In our test on six metals, against the lattice's part in published calculations that have the electrons' scattering, three came within 15% and three were about 2 to 4 times too high, and four carbides and nitrides that we checked for their high values were 4 to 9 times too high."}, "notes": ["The conductivity is a mean over directions, for the perfect lattice as it is at 0 K, whether or not that survives to this temperature.", "The force constants were fitted to the forces in 68 randomly displaced supercells, without the long-range forces of Born charges, which need a gap.", "In r²SCAN the crystal has no gap, or one of under 0.1 eV. Heat that electrons carry, which is most of a good metal's, is left out, and so is their scattering of phonons. In our test, InAs, InSb and black phosphorus, whose calculated gaps are under 0.1 eV, came within 13% of their measured conductivities. Cu, TiC and θ-TaN came within 15% of the lattice's part in published calculations that have that scattering, but W was 4 times as high. Al was about 2 to 3.5 times as high as published even without it. TiN, HfN, TaC and NbC, which were checked for their high values, were 4 to 9 times as high as published lattice parts.", "The strongest bonds set the cubic forces' share, which says little of a loosely held atom.", "The carriers' medians are weighted by the heat that each mode carries, and that of the free path needn't be the product of the other two. These medians follow whichever modes still carry the heat, so more scattering can raise them.", "Branches are counted from the lowest at each wavevector.", "The phonons' mesh has 490 wavevectors, and a listed mode's share of the heat is that of all its equivalent wavevectors together. The modes nearest Γ also stand for the longer waves that the mesh misses, so their shares, and those of the lowest frequencies, depend on the mesh.", "Tunnelling between branches is in the conductivity, and is left out of the shares of the heat and of the medians. Tunnelling isn't calculated again for any figure in grains, with one isotope or without four-phonon scattering.", "The grains' walls are taken to scatter every phonon.", "The heat capacity and the diffusivity too are the vibrations' alone.", "The supercells' electrons are smeared by 0.2 eV, which weakens any anomaly that comes from the Fermi surface.", "Wavevectors q are in the reciprocal axes of the conventional cell.", "The values leave out spin–orbit coupling."], "caution": "Some of these results are doubtful; see the notes after them.", "values": {"conductivity_W_per_m_K": 4.5, "conductivity_by_axis_W_per_m_K": {"a": 4.8, "b": 4.8, "c": 3.8}, "isotopically_pure_conductivity_W_per_m_K": 4.5, "conductivity_in_100_nm_grains_W_per_m_K": 3.1, "lattice_thermal_diffusivity_mm2_per_s": 1.8, "isochoric_heat_capacity_MJ_per_m3_K": 2.47, "heat_carriers": {"median_free_path_nm": 32, "median_speed_km_per_s": 2.7, "median_lifetime_ps": 12, "percent_of_heat_capacity_that_carries_half_the_heat": 0.85}, "frequency_below_which_heat_is_carried_cm-1": {"50%": 62, "90%": 122}, "percent_of_heat_by_frequency_cm-1": {"0 to 40": 24, "40 to 60": 24, "60 to 80": 22, "80 to 100": 14, "100 to 120": 5, "120 to 140": 3, "140 to 160": 4, "over 160": 3}, "percent_of_heat_by_branch": {"1": 21, "2": 21, "3": 32, "4": 3, "5": 3, "6": 2, "7 to 48": 19}, "modes_that_carry_the_most_heat": [{"branch": 3, "at": "q = (1/7, 0, 0)", "equivalent_wavevectors": 4, "frequency_cm-1": 38, "speed_km_per_s": 5.1, "lifetime_ps": 34, "percent_of_heat": 5.5}, {"branch": 3, "at": "q = (1/7, 0, 1/5)", "equivalent_wavevectors": 8, "frequency_cm-1": 46, "speed_km_per_s": 4.8, "lifetime_ps": 19, "percent_of_heat": 4.2}, {"branch": 3, "at": "q = (1/7, 1/7, 1/5)", "equivalent_wavevectors": 8, "frequency_cm-1": 58, "speed_km_per_s": 4.6, "lifetime_ps": 16, "percent_of_heat": 2.9}, {"branch": 3, "at": "q = (2/7, 1/7, 1/5)", "equivalent_wavevectors": 16, "frequency_cm-1": 81, "speed_km_per_s": 3.7, "lifetime_ps": 15, "percent_of_heat": 2.9}, {"branch": 3, "at": "q = (1/7, 1/7, 0)", "equivalent_wavevectors": 4, "frequency_cm-1": 51, "speed_km_per_s": 4.7, "lifetime_ps": 23, "percent_of_heat": 2.6}, {"branch": 3, "at": "q = (1/7, 0, 2/5)", "equivalent_wavevectors": 8, "frequency_cm-1": 63, "speed_km_per_s": 4.2, "lifetime_ps": 18, "percent_of_heat": 2.4}, {"branch": 3, "at": "q = (0, 0, 1/5)", "equivalent_wavevectors": 2, "frequency_cm-1": 27, "speed_km_per_s": 4.8, "lifetime_ps": 48, "percent_of_heat": 2.3}, {"branch": 3, "at": "q = (2/7, 1/7, 0)", "equivalent_wavevectors": 8, "frequency_cm-1": 78, "speed_km_per_s": 3.9, "lifetime_ps": 18, "percent_of_heat": 2.1}], "heat_capacity_weighted_anharmonic_linewidth_percent_of_frequency": 1.0, "cubic_forces_at_classical_thermal_displacements_percent_of_harmonic": 16, "four_phonon_percent_of_heat_carrying_phonons_scattering": 7, "tunnelling_percent_of_conductivity": 4}, "structure": {"cell": {"a": 6.627, "c": 12.023}, "sites": [["Ta", "4c", 0, 0, 0], ["Ta", "16l", 0.1608, 0.6608, 0.1539], ["Ge", "4a", 0, 0, 0.25], ["Ge", "8h", 0.364, 0.864, 0]], "relaxed_in": "r²SCAN", "starting_structure": "a calculated one from the Materials Project"}, "ground_state": {"method": "r²SCAN", "program": "dft", "energy_above_hull_meV_per_atom": 0, "magnetic_order": "none"}, "notes_on_the_results": {"notes": ["Its phonons live so long that scattering by electrons, which is left out, may well dominate. So the conductivity may be several times too high, and fall too fast with temperature.", "The conductivity would be 9% higher without four-phonon scattering, and unchanged in the relaxation-time approximation.", "Our own correction for the longest sound waves, which phono3py's mesh samples poorly, gives 12% of the conductivity.", "A separate calculation of its harmonic spectrum, by frozen waves, found no imaginary mode at its own wavevectors."]}, "run_times": {"this_property": ["Drawing of randomly displaced supercells: 1 s on 4 vCPUs (Intel Xeon).", "r²SCAN single point, 72 runs: from 20 s (48 atoms, 16 k-points) to 3.9 min (80 atoms, 60 k-points) on 16 vCPUs, summing to 65 min.", "phono3py and FourPhonon, phonon Boltzmann transport with three-phonon scattering and randomly sampled four-phonon processes, after a fit of force constants to given forces (16 atoms, 490 three-phonon q-points): 2.5 min on 16 vCPUs (AMD EPYC).", "Together these used 18 vCPU-hours."]}}